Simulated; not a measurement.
{"conductor": "Mo (bcc)", "grain_boundary": "asymmetric 44.4° boundary (1 -11 5)/(-1 -1 1) (Σ21)", "series": ["Asymmetric high-angle grain boundaries in Mo (bcc)", "The asymmetric 44.4° boundary (1 -11 5)/(-1 -1 1) (Σ21) in cubic conductors"], "method_of_the_energies": "Plane-wave PAW DFT in our DFT code, at 0 K, without vibrations or spin–orbit coupling. The periodic cell has 231 atoms, and two boundaries about 15 Å apart, which an inversion makes alike. r²SCAN relaxed its atoms (to 0.015 eV/Å, on a coarser mesh, and without the program's test for saddles) and its third vector. The energies are single points on a mesh of 16 k-points in the whole zone, in a single layer along the normal, with a Gaussian smearing of 0.15 eV extrapolated to none, and with the search for lower electronic states on. Those in PBEsol and RPBE are on r²SCAN's structures, scaled evenly to each method's own bulk volume. The plane waves fade out smoothly around 450 eV in r²SCAN, 450 eV in PBEsol and 450 eV in RPBE. The boundary's energy is the excess over the perfect crystal, on the same k-points in the plane, so that much of their error cancels.", "method_of_the_resistance": "Landauer transmission at zero bias between two semi-infinite perfect crystals, from plane-wave PAW DFT in our DFT code, in r²SCAN, PBEsol and LAK (the meta-GGA of Lebeda, Aschebrock and Kümmel), all on one structure. The junction's potential comes from a slab of 343 atoms, with about 15 Å or more of each crystal, k-points that span 38 Å or more, a Gaussian smearing of 0.1 eV and no search for lower electronic states. Each crystal's potential comes from a bulk run of its own. The plane waves fade out smoothly around 450 eV in r²SCAN, 300 eV in PBEsol and 570 eV in LAK. The conductance per area, G, is averaged over the electrons' energies at 300 K, with the atoms at rest, and is summed over 44 inequivalent k-points in r²SCAN, on a fixed mesh of 14×6. With G₁ and G₂ the perfect crystals' ballistic conductances, the specific resistance is 1/G − (1/G₁ + 1/G₂)/2, a formula that takes the arriving electrons' directions to be randomised. 1 fΩ m² is 10⁻¹⁵ Ω m². The junction is one boundary of the periodic cell, cut midway to the next on each side, and not relaxed again. The program's second, refined self-consistent run was left out.", "structure_found_by": "Learned potentials only proposed the structures. 2 independent searches, and one more from their best, made 2,302 trials on the learned NEP89 and PET-MAD-XS, many with annealing, that varied the grains' slide and the boundary's number of atoms. The learned PET-MAD ranked the best. r²SCAN relaxed 5 candidates, and this is the lowest that ended soundly, as the relaxation's mesh ranked them. No larger repeat was tried, and the search kept the boundary to a layer about 10 Å thick.", "tests": "These tests began from our usual meshes, which have a single layer of k-points along the normal. We tested one randomly drawn high-angle boundary in each of nine conductors, in r²SCAN. Grains about 1.7 times as thick changed the energy by at most 3%. Outside MoSi2, they changed the resistance by 4% in Cu and by under 2% in the rest. In six, 18 Å of each crystal in place of 11, and a finer sum over k-points, each changed the resistance by under 1%. MoSi2's changed by 7% with a longer slab and by 2% with a finer sum. Searches twice as long, from other seeds, changed the energy by at most 1.9% for eight boundaries in elemental metals and eight in compounds, but two of their resistances by 5 and 9%. For one boundary each in CoAl, RhAl, IrAl, NiSi and NiSi2, 22 Å of each crystal in place of 15 changed the resistance by at most 0.4%, though a crystal's potential had strayed by up to 0.5 eV. On 15 ordered grain boundaries in 11 conductors, 25 Å of each crystal in the slab changed the resistance by at most 0.5%. As a second code, SIESTA with TBtrans repeated 21 of our smaller general boundaries and faults in PBEsol, on the same structures and by the same formula. Of those, 9 had guests, and all were drawn at random. Our DFT code's whole resistance differed from SIESTA's by a median 0.9%, and by at most 19%.", "lab_check": "This method missed its lab check. As a share of what measured polycrystals show for each boundary crossed, which is itself uncertain by up to twofold, the median resistance of three to five clean general boundaries was about 110% in Al, 30% in Cu and 30% in Ni. Against less certain measurements it was about 110% in Ag, 50% in Au and 90% in Mo. In Zn the search gave too few boundaries to compare. Earlier studies by this method missed too, as real boundaries in bulk metals resisted more than the calculated ones. These energies haven't been compared with measurements.", "geometry": {"chosen": "At random, from the boundaries with unlike planes on the two sides that fit a small periodic cell, are turned by over 15° and lie over 10° from a symmetric one, leaving out those near Σ3 to Σ11. It stands for a general boundary, but isn't a draw from a real film's.", "lower grain": {"plane": "(1 -11 5)", "along_x": "[-1 -1 -2]"}, "upper grain": {"plane": "(-1 -1 1)", "along_x": "[-1 -1 -2]"}, "disorientation_deg": 44.4, "that_smallest_equivalent_rotation's_axis_from_the_boundary's_normal_deg": 90, "sigma": 21, "largest_strain_of_either_grain_in_the_plane_percent": 0.0, "r²SCAN_lattice_constants_A": [3.151, 3.151, 3.151]}, "energy_J_m2": {"r²SCAN": 2.18, "PBEsol": 2.12, "RPBE": 1.95}, "resistance": {"r²SCAN": {"specific_resistance_fOhm_m2": 0.82, "conductance_per_fOhm_m2": 0.6081, "perfect_crystal's_ballistic_conductance_per_fOhm_m2": {"lower grain": 1.22, "upper grain": 1.21}, "percent_of_channels_reflected": {"lower grain": 50.0, "upper grain": 49.7}, "percent_that_must_reflect_for_want_of_a_channel_at_the_same_wavevector_of_this_cell": {"lower grain": 5.0, "upper grain": 5.0}, "change_in_the_resistance_on_every_other_k_point_percent": 0.5}, "PBEsol": {"specific_resistance_fOhm_m2": 0.794, "conductance_per_fOhm_m2": 0.6279, "perfect_crystal's_ballistic_conductance_per_fOhm_m2": {"lower grain": 1.25, "upper grain": 1.25}, "percent_of_channels_reflected": {"lower grain": 49.9, "upper grain": 49.8}, "percent_that_must_reflect_for_want_of_a_channel_at_the_same_wavevector_of_this_cell": {"lower grain": 5.0, "upper grain": 5.0}, "change_in_the_resistance_on_every_other_k_point_percent": 0.9}, "LAK": {"specific_resistance_fOhm_m2": 0.854, "conductance_per_fOhm_m2": 0.5839, "perfect_crystal's_ballistic_conductance_per_fOhm_m2": {"lower grain": 1.17, "upper grain": 1.16}, "percent_of_channels_reflected": {"lower grain": 50.0, "upper grain": 49.7}, "percent_that_must_reflect_for_want_of_a_channel_at_the_same_wavevector_of_this_cell": {"lower grain": 5.0, "upper grain": 4.0}, "change_in_the_resistance_on_every_other_k_point_percent": 0.5}}, "its_range_across_methods_as_percent_of_their_mean": 7.4, "resistivity_that_one_such_boundary_across_a_line_every_10_nm_would_add_uOhm_cm": {"r²SCAN": 8.2, "PBEsol": 7.94, "LAK": 8.54}, "resistance_over_that_of_a_wall_that_scatters_every_electron_at_random": {"r²SCAN": 0.99, "PBEsol": 0.99, "LAK": 0.99}, "copper_by_the_same_methods": {"of": "the same boundary", "specific_resistance_fOhm_m2": {"r²SCAN": 0.205, "PBEsol": 0.205, "LAK": 0.212}, "this_one's_over_that": {"r²SCAN": 4.0, "PBEsol": 3.9, "LAK": 4.0}}, "another_form_of_this_boundary": {"about": "In r²SCAN, the highest form on which one of the searches ended, as the relaxation's mesh ranked them.", "energy_J_m2": 2.18, "specific_resistance_fOhm_m2": 0.884}, "the_boundary": {"about": "In r²SCAN, against the perfect crystal with as many atoms. An atom is disturbed if its dozen or so nearest neighbours lie, as a root mean square, over 0.27 Å from their places on either side.", "repeat's_area_A2": 120.4, "excess_volume_A3_per_A2": 0.25, "disturbed_atoms_per_nm2": 33.2, "thickness_of_their_layer_A": 6.5, "change_in_pairs_within_3.8_A_per_nm2": {"Mo–Mo": -10.0}, "shortest_distances_A": {"Mo–Mo": {"here": 2.44, "in_the_bulk": 2.73}}, "roomiest_hole's_distance_to_its_atoms_A": {"here": 2.17, "in_the_bulk": 1.76}}, "structure": {"repeat_in_the_plane_A": [[7.7178, 0.0, 0.0], [3.8589, 15.5955, 0.0]], "lower_crystal": {"fills_the_heights_below_A": -0.065, "vectors_A": [[-7.7178, 0.0, 0.0], [-3.8589, -15.5955, 0.0], [-2.5726, -6.3655, 0.1299]], "atoms_A": [["Mo", 1.929, 7.798, 0.0]]}, "atoms_between_A": [["Mo", 1.929, 7.798, 0.0], ["Mo", 7.074, 1.436, 0.125], ["Mo", 8.368, 10.665, 0.274], ["Mo", 5.785, 4.296, 0.382], ["Mo", 7.079, 13.521, 0.532], ["Mo", 4.5, 7.159, 0.638], ["Mo", 1.93, 0.793, 0.771], ["Mo", 3.222, 10.026, 0.926], ["Mo", 8.357, 3.659, 1.028], ["Mo", 9.655, 12.882, 1.189], ["Mo", 7.074, 6.522, 1.292], ["Mo", 4.504, 0.155, 1.424], ["Mo", 5.797, 9.393, 1.569], ["Mo", 3.21, 3.025, 1.67], ["Mo", 4.51, 12.251, 1.843], ["Mo", 1.923, 5.888, 1.941], ["Mo", 10.933, 15.114, 2.075], ["Mo", 8.371, 8.759, 2.226], ["Mo", 5.786, 2.391, 2.329], ["Mo", 7.084, 11.614, 2.503], ["Mo", 4.496, 5.254, 2.592], ["Mo", 5.786, 14.473, 2.72], ["Mo", 3.221, 8.13, 2.859], ["Mo", 0.629, 1.757, 2.974], ["Mo", 9.655, 10.981, 3.155], ["Mo", 7.067, 4.623, 3.268], ["Mo", 8.367, 13.83, 3.381], ["Mo", 5.786, 7.486, 3.474], ["Mo", 3.206, 1.114, 3.608], ["Mo", 4.507, 10.347, 3.79], ["Mo", 1.893, 3.99, 3.877], ["Mo", 10.941, 13.183, 4.051], ["Mo", 8.364, 6.838, 4.132], ["Mo", 5.789, 0.47, 4.265], ["Mo", 7.093, 9.727, 4.42], ["Mo", 4.502, 3.333, 4.509], ["Mo", 5.812, 12.545, 4.732], ["Mo", 3.214, 6.221, 4.769], ["Mo", 4.484, 15.416, 4.897], ["Mo", 9.67, 9.095, 5.109], ["Mo", 7.072, 2.741, 5.221], ["Mo", 8.366, 11.904, 5.432], ["Mo", 5.775, 5.579, 5.471], ["Mo", 7.054, 14.76, 5.518], ["Mo", 4.494, 8.504, 5.694], ["Mo", 1.891, 2.067, 5.794], ["Mo", 3.202, 11.311, 6.059], ["Mo", 9.634, 14.09, 6.178], ["Mo", 7.074, 7.814, 6.21], ["Mo", 8.278, 4.943, 6.243], ["Mo", 4.494, 1.444, 6.421], ["Mo", 3.173, 4.257, 6.562], ["Mo", 5.791, 10.638, 6.73], ["Mo", 4.575, 13.42, 6.876], ["Mo", 1.984, 7.133, 6.901], ["Mo", 7.078, 0.851, 7.064], ["Mo", 8.43, 9.895, 7.4], ["Mo", 5.632, 3.629, 7.524], ["Mo", 4.59, 6.812, 7.613], ["Mo", 1.877, 0.232, 7.628], ["Mo", 7.124, 12.689, 7.77], ["Mo", 3.328, 9.625, 8.148], ["Mo", 8.271, 15.099, 8.163], ["Mo", 8.231, 3.133, 8.269], ["Mo", 7.285, 7.524, 8.645], ["Mo", 3.044, 2.292, 8.649], ["Mo", 10.947, 14.436, 8.749], ["Mo", 3.067, 5.016, 8.878], ["Mo", 9.75, 12.122, 8.982], ["Mo", 5.939, 9.777, 9.21], ["Mo", 5.904, 1.259, 9.409], ["Mo", 6.055, 5.353, 9.436], ["Mo", 2.116, 7.602, 9.439], ["Mo", 5.884, 14.206, 9.547], ["Mo", 4.625, 11.986, 9.997], ["Mo", 8.533, 9.893, 10.149], ["Mo", 0.827, 1.003, 10.193], ["Mo", 4.659, 7.601, 10.279], ["Mo", 8.541, 5.382, 10.287], ["Mo", 4.775, 3.317, 10.391], ["Mo", 8.523, 14.222, 10.445], ["Mo", 3.378, 9.891, 11.038], ["Mo", 7.226, 11.993, 11.059], ["Mo", 3.399, 0.957, 11.104], ["Mo", 7.322, 3.195, 11.172], ["Mo", 7.256, 7.651, 11.206], ["Mo", 11.089, 14.324, 11.256], ["Mo", 3.438, 5.465, 11.336], ["Mo", 9.84, 12.05, 11.99], ["Mo", 2.14, 3.172, 11.99], ["Mo", 5.951, 9.869, 11.994], ["Mo", 2.105, 7.678, 12.096], ["Mo", 5.973, 0.981, 12.102], ["Mo", 5.944, 14.307, 12.116], ["Mo", 6.018, 5.439, 12.161], ["Mo", 4.67, 12.071, 12.906], ["Mo", 8.541, 9.872, 12.932], ["Mo", 0.84, 0.972, 12.968], ["Mo", 4.695, 7.685, 12.995], ["Mo", 8.561, 5.418, 13.017], ["Mo", 8.523, 14.309, 13.019], ["Mo", 4.698, 3.186, 13.042], ["Mo", 7.253, 12.075, 13.837], ["Mo", 3.395, 9.878, 13.856], ["Mo", 3.398, 0.962, 13.873], ["Mo", 11.101, 14.31, 13.886], ["Mo", 7.285, 3.197, 13.905], ["Mo", 7.265, 7.666, 13.911], ["Mo", 3.413, 5.425, 13.943], ["Mo", 9.824, 12.082, 14.763], ["Mo", 5.973, 9.873, 14.775], ["Mo", 5.953, 14.316, 14.787], ["Mo", 2.127, 3.192, 14.795], ["Mo", 5.983, 0.957, 14.811], ["Mo", 2.118, 7.65, 14.816], ["Mo", 5.986, 5.431, 14.837]], "upper_crystal": {"fills_the_heights_above_A": 15.254, "vectors_A": [[0.0, -4.4559, 0.0], [3.8589, -2.2279, 0.0], [-1.2863, 2.2279, 0.9096]], "atoms_A": [["Mo", 4.689, 12.1, 15.709]]}}, "notes_on_the_results": {"doubts": ["In r²SCAN another form, within 0.01 J/m² of this one, resists 8% more."]}, "run_times": ["r²SCAN relaxation of the bulk, in our DFT code (1 atoms): 6 s on 16 vCPUs (AMD EPYC).", "search for the boundary's low forms, on the learned potentials NEP89, PET-MAD-XS and PET-MAD, 3 runs: 1,946 to 1,964 s each on 32 vCPUs (AMD EPYC, Intel Xeon).", "r²SCAN relaxation of a form of the boundary, in our DFT code, 5 runs (231 to 238 atoms): 17 to 22 s each on one H100.", "r²SCAN single points of the grains' perfect crystals, in our DFT code, 2 runs (1 atoms): 8 to 13 s each on one H100.", "r²SCAN single point of the bicrystal, in our DFT code, 2 runs (231 to 233 atoms): 100 to 101 s each on one H100.", "PBEsol relaxation of the bulk, in our DFT code (1 atoms): 7 s on 16 vCPUs (AMD EPYC).", "PBEsol single point of the bicrystal, in our DFT code (231 atoms): 57 s on one H100.", "PBEsol single points of the grains' perfect crystals, in our DFT code (1 atoms): 11 s on one H100.", "RPBE relaxation of the bulk, in our DFT code (1 atoms): 9 s on 16 vCPUs (AMD EPYC).", "RPBE single point of the bicrystal, in our DFT code (231 atoms): 60 s on one H100.", "RPBE single points of the grains' perfect crystals, in our DFT code (1 atoms): 15 s on one H100.", "r²SCAN transmission in our DFT code, 2 runs (343 to 344 atoms): 319 to 320 s each on one H100.", "PBEsol transmission in our DFT code (343 atoms): 254 s on one H100.", "LAK transmission in our DFT code (343 atoms): 680 s on one H100."]}